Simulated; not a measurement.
{"formula": "Fe3Zn5", "space_group": "Cmmm", "property": "magnetic moments under pressure", "method": {"name": "r²SCAN, from cells of slightly less and more volume with the shape and atoms relaxed, at 0 K", "program": "dft", "known_error": "In our tests of r²SCAN on three strongly magnetic metals, the net moment's fall with pressure was within 12% of the measured one in two of them, but three times too small in YFe₂, and in 29 crystals whose d ln m/d ln V was 1 or more, another meta-GGA found no magnetic order in half, and typically differed by a factor of two in the rest."}, "notes": ["The remaining notes are on the crystal's structure and ground state.", "r²SCAN puts the magnetic metals Cr, Fe and Co too low in energy beside many of their compounds, so one that has been made can seem unstable, most of all where that element is among its competing phases.", "r²SCAN can give a metal moments that are too large, or that the real one lacks, and can choose the wrong order."], "structure": {"cell": {"a": 7.299, "b": 7.7, "c": 3.646}, "sites": [["Fe", "2a", 0, 0, 0], ["Fe", "4h", 0.2423, 0, 0.5], ["Zn", "2b", 0.5, 0, 0], ["Zn", "4e", 0.25, 0.25, 0], ["Zn", "4j", 0, 0.2472, 0.5]], "relaxed_in": "r²SCAN", "starting_structure": "a calculated one from the Alexandria database"}, "values": {"log_moment_slope_with_log_volume": 0.76, "hydrostatic_bulk_modulus_GPa": 125}, "ground_state": {"method": "r²SCAN", "program": "dft", "energy_above_hull_meV_per_atom": 18, "magnetic_order": "ferromagnetic"}, "notes_on_the_results": {"notes": ["With 2% less and more volume (steps of 0.02 in ln V), and the shape and atoms relaxed, in the same magnetic order, the pressure changes by +2.64 and −2.37 GPa, which is a bulk modulus of 125 GPa. Each 1% of volume changes a by 0.35%, b by 0.38% and c by 0.26%.", "The integral of the spin density's size, which is 1.12 μB per atom, changes by −1.49% when squeezed and by +1.54% when stretched, so d ln m/d ln V is 0.76. The net moment changes by −0.081 and +0.092 μB per formula unit."]}, "run_times": {"this_property": ["r²SCAN relaxation in a fixed cell, 8 runs (8 atoms, 900 k-points, spin-polarised): from 8 s (1 step) to 34 s (3 steps) on 16 vCPUs, summing to 2.4 min."]}}